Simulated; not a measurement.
{"material": "amorphous Ge₁₈Se₂₉Te₂₇S₂₆", "nominal_atomic_percent": {"Ge": 18.0, "S": 26.0, "Se": 29.0, "Te": 27.0}, "how_its_cells_were_made": "A learned potential (a NEP) cooled 6 melts of about 100 atoms (starting temperature 1200 K) at 0.7 K/ps, under 0.3 GPa, and another, PET-MAD, annealed them. VASP, in r²SCAN+rVV10 without spin, then relaxed each glass's atoms and volume at 0 K. The melts were cooled under a load, which was chosen to bring six trial glasses near their measured densities. So fast a quench leaves more disorder than a real glass has, and the composition may really crystallise or unmix.", "cell": "Number 5 of 6. One cell's values scatter about the glass's.", "atoms_in_the_cell": {"Ge": 18, "S": 26, "Se": 29, "Te": 27}, "structure": {"method": "A learned potential's quench, last relaxed in r²SCAN+rVV10 by our DFT code.", "cubic_cell_side_angstrom": 14.49, "positions_angstrom": {"Ge": [[6.31, 4.07, 9.47], [13.75, 4.27, 6.09], [13.59, 3.17, 12.13], [2.16, 7.78, 12.8], [7.79, 6.72, 0.24], [2.46, 5.26, 0.87], [6.83, 3.22, 13.11], [8.8, 10.02, 0.87], [5.65, 4.0, 5.9], [3.77, 1.85, 0.2], [11.64, 11.55, 13.94], [7.17, 9.23, 12.49], [14.24, 10.07, 12.08], [13.63, 4.66, 9.61], [11.11, 6.25, 7.83], [3.89, 4.86, 3.52], [12.63, 0.36, 13.64], [12.08, 7.16, 4.72]], "S": [[8.5, 7.93, 11.26], [4.33, 6.13, 1.7], [8.53, 3.96, 9.61], [4.91, 2.93, 4.08], [8.09, 11.0, 13.48], [11.8, 14.15, 11.68], [1.09, 6.88, 0.09], [12.81, 2.61, 10.08], [10.54, 11.37, 1.37], [10.37, 5.85, 4.27], [0.01, 1.51, 13.31], [14.46, 2.42, 5.3], [3.75, 6.42, 12.06], [0.56, 4.69, 11.36], [0.54, 8.15, 11.29], [3.9, 0.18, 13.34], [10.43, 12.81, 12.46], [6.09, 8.03, 14.05], [0.45, 5.04, 7.86], [5.76, 6.26, 9.11], [1.85, 4.25, 2.79], [13.45, 11.43, 10.45], [12.29, 7.84, 6.85], [3.29, 9.64, 13.15], [7.9, 4.14, 5.74], [9.65, 7.99, 0.31]], "Se": [[7.39, 5.84, 2.43], [2.33, 13.41, 1.8], [11.01, 1.08, 0.75], [2.64, 1.17, 2.26], [8.92, 12.26, 5.54], [5.21, 12.28, 11.82], [7.35, 10.17, 2.65], [5.17, 2.74, 7.86], [11.95, 6.28, 10.04], [8.84, 10.67, 8.67], [5.16, 3.38, 11.42], [11.89, 9.05, 3.33], [8.78, 6.84, 7.79], [8.42, 1.65, 2.94], [4.02, 10.06, 5.07], [5.87, 2.91, 0.76], [12.36, 9.36, 13.35], [5.94, 13.78, 0.85], [5.98, 10.3, 10.75], [11.94, 0.48, 6.06], [8.39, 5.03, 13.16], [11.51, 4.07, 6.92], [4.4, 6.02, 5.52], [13.8, 10.38, 8.55], [13.55, 12.83, 0.04], [11.85, 4.15, 13.44], [2.54, 3.63, 13.68], [14.0, 5.89, 4.29], [13.84, 13.59, 6.05]], "Te": [[3.15, 12.38, 10.14], [10.13, 9.52, 10.45], [10.34, 13.43, 7.36], [2.69, 9.16, 8.61], [1.28, 1.11, 8.21], [9.08, 1.69, 8.77], [1.35, 9.85, 2.52], [2.61, 0.64, 10.56], [1.4, 11.51, 7.56], [3.44, 6.06, 9.68], [8.43, 1.82, 5.62], [8.39, 1.13, 12.76], [7.37, 0.19, 10.43], [1.54, 11.3, 13.55], [8.69, 9.04, 6.55], [4.9, 13.28, 7.78], [4.56, 12.06, 2.16], [8.71, 7.6, 3.69], [5.1, 9.31, 7.24], [7.94, 13.68, 2.56], [6.42, 12.92, 4.92], [12.93, 4.54, 1.19], [1.99, 8.43, 4.72], [14.38, 12.15, 3.64], [3.08, 0.16, 6.29], [12.64, 1.99, 2.47], [12.54, 10.78, 5.1]]}}, "density": {"method": "The volume that VASP's r²SCAN+rVV10 gave after the learned potential's quench.", "known_error": "It was about 4% under the measured density in 32 chalcogenide glasses and films.", "g_per_cm3": 4.3}, "thermal_conductivity": {"method": "Calculated by the harmonic theory of Allen and Feldman, in r²SCAN+rVV10 without spin, by our plane-wave PAW DFT code. That relaxed the cell's atoms again at its volume, to 0.003 eV/Å, and found its force constants by perturbation theory, at 300 eV and Γ. They were interpolated to 4×4×4 wavevectors. The long-ranged forces of the Born charges are left out in this cell, where the filled and empty levels at that k-point, which may be a defect's, lie within 0.5 eV, and the levels there are smeared by 0.05 eV. A mode's diffusivity sums its couplings to the others by the heat flux, and we gave that sum's delta function a Gaussian's standard deviation of 0.41 meV, which is four spacings of the lower half of the modes. The modes have Bose–Einstein statistics, and the structure is frozen at every temperature. Anharmonicity, the long free paths of sound waves, any electrons' heat and a film's interfaces are left out.", "known_error": "It usually reads low, and it failed its check on changes. For about 35 chalcogenide glasses and films at room temperature, it gave a median of about 0.75 of the measured value, and 0.6 to 1.15 for eight in ten. Most bulk selenides read about 0.7, as did Ge₂Sb₂Te₅, the best-measured film, while one laboratory's films and two Te-rich glasses mostly read high. It followed the changes among bulk Ge–Ga–Se glasses, but among like tellurides it did worse than assuming none. Other temperatures are unchecked, and many such glasses soften or crystallise below 600 K.", "cautions": ["Some of these results are doubtful; see the notes after them."], "at_300_k_w_per_m_k": 0.151, "along_x_y_and_z_at_300_k_w_per_m_k": [0.128, 0.151, 0.175], "by_temperature_w_per_m_k": {"100 K": 0.139, "150 K": 0.146, "200 K": 0.149, "250 K": 0.151, "300 K": 0.151, "400 K": 0.152, "500 K": 0.153, "600 K": 0.153}, "notes_on_the_results": {"cautions": ["In this cell, some interpolated modes away from Γ are imaginary, and are left out.", "It had an imaginary mode of 7.9 cm⁻¹ at Γ, and was pushed along that and relaxed again."]}}, "run_times": ["r²SCAN+rVV10 relaxation, perturbation theory and Allen–Feldman sums in our DFT code (100 atoms): 1,655 s on 16 vCPUs (AMD EPYC)."]}